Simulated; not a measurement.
{"conductor": "IrAl (CsCl type)", "fault": "a fault with a vector of about [0.28 -0.32 0.39], which began as the antiphase boundary on (2 3 1), with the vector 1/2[1 -1 1]", "series": ["Planar faults in IrAl (CsCl type)", "The antiphase boundary on (2 3 1), with the vector 1/2[1 -1 1], in CsCl type conductors"], "method_of_the_energies": "Plane-wave PAW DFT in our DFT code, at 0 K, without vibrations or spin–orbit coupling. The periodic cell has 92 atoms, and two faults about 19 Å apart, which an inversion makes alike. r²SCAN relaxed its atoms (to 0.015 eV/Å, on a coarser mesh, and without the program's test for saddles) and its third vector. The energies are single points on a mesh of 364 k-points in the whole zone, in 2 layers along the normal, with a Gaussian smearing of 0.15 eV extrapolated to none, and with the search for lower electronic states on. Those in PBEsol and RPBE are on r²SCAN's structures, scaled evenly to each method's own bulk volume. The plane waves fade out smoothly around 570 eV in r²SCAN, 450 eV in PBEsol and 450 eV in RPBE. The fault's energy is the excess over the perfect crystal, on the same k-points in the plane, so that much of their error cancels.", "method_of_the_resistance": "Landauer transmission at zero bias between two semi-infinite perfect crystals, from plane-wave PAW DFT in our DFT code, in r²SCAN, PBEsol, LAK (the meta-GGA of Lebeda, Aschebrock and Kümmel) and PBEsol+SOC (with spin–orbit coupling), all on one structure. The junction's potential comes from a slab of 124 atoms, with about 15 Å or more of each crystal, k-points that span 38 Å or more, a Gaussian smearing of 0.1 eV and no search for lower electronic states. The program then solved that slab again with Fermi–Dirac occupations at 300 K, on k-points that it chose for an error of 2% in the resistance (384 inequivalent ones in r²SCAN, where the table of runs counts the first run's). Each crystal's potential comes from a bulk run of its own. The plane waves fade out smoothly around 570 eV in r²SCAN, 330 eV in PBEsol, 570 eV in LAK and 330 eV in PBEsol+SOC. The conductance per area, G, is averaged over the electrons' energies at 300 K, with the atoms at rest, and is summed over 1,192 inequivalent k-points in r²SCAN, which the program refined. With G₁ and G₂ the perfect crystals' ballistic conductances, the specific resistance is 1/G − (1/G₁ + 1/G₂)/2, a formula that takes the arriving electrons' directions to be randomised. 1 fΩ m² is 10⁻¹⁵ Ω m². The junction is one fault of the periodic cell, cut midway to the next on each side, and not relaxed again.", "structure_found_by": "The crystal above a plane was moved by the vector. r²SCAN relaxed that from a shaken start, in its smallest repeat. So it's the sharp fault, with no search for a wider or rebuilt one.", "tests": "For four faults in Cu, Ru and NiAl, a cell about 1.5 times as long, on finer meshes, changed the energy by under 1% and the resistance by under 3%. On 15 ordered grain boundaries in 11 conductors, 25 Å of each crystal in the slab changed the resistance by at most 0.5%. As a second code, SIESTA with TBtrans repeated 21 of our smaller general boundaries and faults in PBEsol, on the same structures and by the same formula. Of those, 9 had guests, and all were drawn at random. Our DFT code's whole resistance differed from SIESTA's by a median 0.9%, and by at most 19%.", "lab_check": "We found no usable measurement of the resistance of a boundary or fault in such a compound. On elemental metals' clean boundaries this method missed its lab check, as in earlier studies, since real polycrystals resisted up to several times as much. These energies haven't been compared with measurements.", "geometry": {"r²SCAN_lattice_constants_A": [2.994, 2.994, 2.994], "further_slide_as_it_relaxed_A": 0.9}, "doubts": ["Some of these results are doubtful; see the notes after them."], "energy_J_m2": {"r²SCAN": 0.951, "PBEsol": 0.876, "RPBE": 0.762}, "resistance": {"r²SCAN": {"specific_resistance_fOhm_m2": 5.23, "conductance_per_fOhm_m2": 0.1184, "perfect_crystal's_ballistic_conductance_per_fOhm_m2": 0.311, "percent_of_channels_reflected": 62.0, "program's_estimate_of_the_k_sum's_error_in_the_conductance_percent": 1.7}, "PBEsol": {"specific_resistance_fOhm_m2": 4.95, "conductance_per_fOhm_m2": 0.125, "perfect_crystal's_ballistic_conductance_per_fOhm_m2": 0.328, "percent_of_channels_reflected": 61.9, "program's_estimate_of_the_k_sum's_error_in_the_conductance_percent": 1.4}, "LAK": {"specific_resistance_fOhm_m2": 5.89, "conductance_per_fOhm_m2": 0.1061, "perfect_crystal's_ballistic_conductance_per_fOhm_m2": 0.283, "percent_of_channels_reflected": 62.5, "program's_estimate_of_the_k_sum's_error_in_the_conductance_percent": 1.4}, "PBEsol+SOC": {"specific_resistance_fOhm_m2": 7.25, "conductance_per_fOhm_m2": 0.09533, "perfect_crystal's_ballistic_conductance_per_fOhm_m2": 0.309, "percent_of_channels_reflected": 69.1, "program's_estimate_of_the_k_sum's_error_in_the_conductance_percent": 1.6}}, "its_range_across_methods_as_percent_of_their_mean": 39.5, "resistivity_that_one_such_fault_across_a_line_every_10_nm_would_add_uOhm_cm": {"r²SCAN": 52.3, "PBEsol": 49.5, "LAK": 58.9, "PBEsol+SOC": 72.5}, "copper_by_the_same_methods": {"of": "the mean of six asymmetric high-angle grain boundaries", "specific_resistance_fOhm_m2": {"r²SCAN": 0.185, "PBEsol": 0.184, "LAK": 0.19}, "this_one's_over_that": {"r²SCAN": 28, "PBEsol": 27, "LAK": 31}}, "the_fault": {"about": "In r²SCAN, against the perfect crystal with as many atoms. An atom is disturbed if its dozen or so nearest neighbours lie, as a root mean square, over 0.26 Å from their places on either side, where one of the wrong element counts as missing.", "repeat's_area_A2": 33.5, "excess_volume_A3_per_A2": 0.26, "disturbed_atoms_per_nm2": 35.8, "thickness_of_their_layer_A": 4.4, "change_in_pairs_within_2.79_A_per_nm2": {"Al–Al": 8.9, "Al–Ir": -23.9, "Ir–Ir": 0.0}, "shortest_distances_A": {"Al–Al": {"here": 2.68, "in_the_bulk": 2.99}, "Al–Ir": {"here": 2.51, "in_the_bulk": 2.59}, "Ir–Ir": {"here": 2.83, "in_the_bulk": 2.99}}, "roomiest_hole's_distance_to_its_atoms_A": {"here": 1.92, "in_the_bulk": 1.67}}, "structure": {"repeat_in_the_plane_A": [[5.1851, 0.0, 0.0], [-1.7284, 6.4669, 0.0]], "lower_crystal": {"fills_the_heights_below_A": -0.4, "vectors_A": [[5.1851, 0.0, 0.0], [-1.7284, 6.4669, 0.0], [-1.7284, 2.3096, 0.8001]], "atoms_A": [["Ir", 3.457, -0.462, -2.4], ["Al", 2.593, 0.0, 0.0]]}, "atoms_between_A": [["Al", 2.593, 0.0, 0.0], ["Ir", 0.0, 0.0, 0.0], ["Ir", 3.458, 2.31, 0.796], ["Al", 0.866, 2.309, 0.801], ["Ir", 1.732, 4.619, 1.594], ["Al", -0.861, 4.618, 1.606], ["Ir", 1.727, 0.459, 2.385], ["Al", 4.325, 0.46, 2.401], ["Ir", 0.007, 2.77, 3.182], ["Al", 2.599, 2.766, 3.208], ["Ir", 3.464, 5.078, 3.985], ["Al", 0.869, 5.08, 4.016], ["Ir", 3.464, 0.914, 4.753], ["Al", 0.869, 0.915, 4.823], ["Ir", 1.732, 3.23, 5.563], ["Al", -0.859, 3.235, 5.611], ["Ir", 0.021, 5.537, 6.378], ["Al", 2.62, 5.502, 6.468], ["Ir", -0.047, 1.37, 7.136], ["Al", 2.546, 1.35, 7.206], ["Ir", 3.449, 3.571, 7.943], ["Al", 0.894, 3.665, 8.045], ["Ir", 1.679, 6.026, 8.786], ["Al", -0.873, 6.06, 8.833], ["Al", 2.612, 2.023, 9.832], ["Ir", 0.059, 2.058, 9.878], ["Al", 0.844, 4.42, 10.619], ["Ir", 3.475, 4.512, 10.722], ["Al", 0.921, 0.267, 11.458], ["Ir", 3.514, 0.246, 11.528], ["Al", 4.304, 2.582, 12.197], ["Ir", 1.717, 2.547, 12.286], ["Al", 2.597, 4.849, 13.054], ["Ir", 0.007, 4.854, 13.101], ["Al", 2.598, 0.702, 13.841], ["Ir", 0.003, 0.703, 13.911], ["Al", 0.87, 3.004, 14.648], ["Ir", 3.46, 3.006, 14.679], ["Al", -0.86, 5.319, 15.456], ["Ir", 1.733, 5.314, 15.482], ["Al", 4.328, 1.158, 16.263], ["Ir", 1.741, 1.158, 16.28], ["Al", 2.601, 3.467, 17.058], ["Ir", 0.008, 3.465, 17.07], ["Al", 0.874, 5.776, 17.864], ["Ir", 3.467, 5.775, 17.869], ["Al", 0.876, 1.618, 18.664], ["Ir", 3.469, 1.618, 18.664]], "upper_crystal": {"fills_the_heights_above_A": 19.064, "vectors_A": [[5.1851, 0.0, 0.0], [-1.7284, 6.4669, 0.0], [-1.7284, 2.3096, 0.8001]], "atoms_A": [["Ir", 1.74, 1.156, 16.264], ["Al", 0.876, 1.618, 18.664]]}}, "notes_on_the_results": {"doubts": ["Its two sides slid by a further 0.9 Å, so its vector is now about [0.28 -0.32 0.39] in the conventional cell's three vectors, and its values aren't those of the ideal antiphase boundary.", "In r²SCAN and LAK: a crystal's potential in the slab strays from its bulk's by over 0.15 eV somewhere, so the slab may be too short."]}, "run_times": ["r²SCAN relaxation of the bulk, in our DFT code (2 atoms): 7 s on 16 vCPUs (AMD EPYC).", "r²SCAN relaxation of the faulted cell, in our DFT code (92 atoms): 627 s on 16 vCPUs (Intel Xeon).", "r²SCAN single points of the grains' perfect crystals, in our DFT code, 2 runs (2 atoms): 24 to 164 s each on 16 vCPUs (Intel Xeon, Intel Xeon 6975P-C).", "r²SCAN single point of the bicrystal, in our DFT code (92 atoms): 62 s on one H100.", "PBEsol relaxation of the bulk, in our DFT code (2 atoms): 7 s on one H200.", "PBEsol single point of the bicrystal, in our DFT code (92 atoms): 33 s on one H100.", "PBEsol single points of the grains' perfect crystals, in our DFT code (2 atoms): 80 s on 16 vCPUs (AMD EPYC).", "RPBE relaxation of the bulk, in our DFT code (2 atoms): 13 s on one H200.", "RPBE single point of the bicrystal, in our DFT code (92 atoms): 35 s on one H100.", "RPBE single points of the grains' perfect crystals, in our DFT code (2 atoms): 95 s on 16 vCPUs (Intel Xeon 6975P-C).", "r²SCAN transmission in our DFT code (124 atoms): 1,468 s on one H100.", "PBEsol transmission in our DFT code (124 atoms): 321 s on one H100.", "LAK transmission in our DFT code (124 atoms): 1,510 s on one H100.", "PBEsol+SOC transmission in our DFT code (124 atoms): 6,309 s on one H100."]}